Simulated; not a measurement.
{"formula": "MnRh2Zn", "space_group": "P4/mmm", "property": "magnetic ground state among collinear orders", "method": {"name": "r²SCAN", "program": "dft", "known_error": "On metals of V to Ni other than oxides and halides in our tests, it told rightly whether a magnet has a net moment or is an antiferromagnet in 82 of 96, made strong magnets' net moments 14% too large on average, and gave moments to 13 of 22 that have no magnetic order. Its competing phases and elements may have used any of our builds. Put on one zero, their energies agreed within 0.13 meV per atom in nine of ten, but about one magnetic run in fifty ended in another state."}, "notes": ["The moments are spins alone, and a site's is that within a sphere whose radius is about 0.4 of its atom's shortest bond.", "Plain r²SCAN's moments in the antiferromagnetic metals that we tested were about right where the measured ones are large, but 1 to 2 μB too high where those are about 2 μB or less. Plain r²SCAN also gives moments, small or large, to many metals that have no magnetic order."], "caution": "Some of these results are doubtful; see the notes after them.", "values": {"magnetic_order": "antiferromagnetic", "kind_of_order_is_decided_in_this_method": true, "net_moment_μB_per_formula_unit": 0.0, "site_moments_μB": {"Mn": [3.76, -3.76], "Rh": [0.15, -0.15]}, "list_of_orders": [{"order": "the ground state's order (spins opposed in half of the Mn–Mn pairs at 3.02 Å, half at 4.28 Å and all at 5.93 Å)", "energy_meV_per_magnetic_atom": -128}, {"order": "spins opposed in all of the Mn–Mn pairs at 3.02 Å, none at 4.28 Å and all at 5.93 Å", "energy_meV_per_magnetic_atom": -56}, {"order": "spins opposed in none of the Mn–Mn pairs at 3.02 Å, none at 4.28 Å and all at 5.93 Å", "energy_meV_per_magnetic_atom": -54}, {"order": "spins opposed in half of the Mn–Mn pairs at 3.02 Å, all at 4.28 Å and all at 5.93 Å", "energy_meV_per_magnetic_atom": -37}, {"order": "parallel spins", "energy_meV_per_magnetic_atom": 0}]}, "structure": {"cell": {"a": 3.008, "c": 5.988}, "sites": [["Mn", "1a", 0, 0, 0], ["Rh", "2h", 0.5, 0.5, 0.2521], ["Zn", "1b", 0, 0, 0.5]], "relaxed_in": "r²SCAN", "starting_structure": "a calculated one from the Open Quantum Materials Database"}, "ground_state": {"method": "r²SCAN", "program": "dft", "energy_above_hull_meV_per_atom": 6}, "notes_on_the_results": {"notes": ["By their coarse meshes of k-points, the list's energies can be several meV off.", "The crystal lies 6 meV per atom above another structure of this formula, one from the Materials Project in space group Fm-3m.", "Spins are opposed in half of the Mn–Mn pairs at 3.01 Å and in half at 4.25 Å. The spins form (112) layers 1.7 Å apart, two up and two down.", "This is the lowest state found from seven collinear starts. The list's distances and energies, per Mn, are from rougher runs with fewer k-points, on the structure relaxed from parallel spins. With the two compared states relaxed and with the full k-points, this state lies 126 meV per Mn below parallel spins. The list leaves out further states, from −1.6 up."]}}